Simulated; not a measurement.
{"formula": "Ce2Ni2Sn", "space_group": "Immm", "property": "relaxed structure and formation energy", "method": {"name": "r²SCAN", "program": "dft", "known_error": "On magnetic metals in our tests, it missed measured formation enthalpies by 0.08 eV per atom and volumes by 2% on average."}, "notes": ["A learned potential took the relaxation's first steps, and DFT finished it. No distortion of lower symmetry was looked for, except any that an order of spins or orbitals brings, so the crystal may be unstable against one.", "The values with spin–orbit coupling rest on a further run, with no atom moved and the spins started along c. All the others leave it out.", "The hull is built from a list of measured and predicted phases of these elements, in the same method. Most of those were relaxed by a learned potential and then loosely by DFT, which in a few left the potential's cell as it was.", "In our tests the cohesive energies of 22 transition metals missed by 0.4 eV per atom on average, and a compound carries its elements' errors in proportion.", "The states at the Fermi level are averaged over about 0.1 eV.", "The formation energy is relative to fcc Ce, ferromagnetic fcc Ni and grey Sn.", "A real form can lie above another if it is made at high pressure or temperature. DFT can also misrank two forms, as r²SCAN puts rutile above anatase, and hcp Co above bcc.", "r²SCAN leaves the 4f electron of trivalent Ce at the Fermi level, which can make an insulator a metal. A partly filled 4f shell has several states in r²SCAN, and a calculation can end in one that is up to 0.1 eV per atom above the lowest. r²SCAN puts grey tin, the reference for Sn, about 0.1 eV per atom too far below white tin, the metal (against the real difference in Mehl et al., arXiv:2010.07168). So a metal's formation energy can be about 0.1 eV too high for each Sn atom, as our fit to measured intermetallics also finds, with a wide scatter. That changes its energy above the hull only where elemental Sn is a competing phase.", "r²SCAN can give a metal moments that are too large, or that the real one lacks, and can choose the wrong order.", "The moment on Ce is the spin alone, without the orbital moment, which opposes the spin and is usually larger."], "caution": "Some of these results are doubtful; see the notes after them.", "structure": {"cell": {"a": 4.349, "b": 5.735, "c": 8.469}, "sites": [["Ce", "4i", 0, 0, 0.3], ["Ni", "4g", 0, 0.2863, 0], ["Sn", "2b", 0, 0.5, 0.5]], "relaxed_in": "r²SCAN", "before_relaxation": {"source": "a calculated one from the Materials Project", "space_group": "Immm", "cell": {"a": 4.371, "b": 5.737, "c": 8.404}, "sites": [["Ce", "4i", 0, 0, 0.3], ["Ni", "4g", 0, 0.2864, 0], ["Sn", "2b", 0, 0.5, 0.5]]}}, "values": {"formation_energy_eV_per_atom": -0.501, "energy_above_hull_meV_per_atom": 53, "cohesive_energy_eV_per_atom": 4.6, "band_gap_eV": 0.0, "states_at_fermi_level_per_eV_per_atom": 1.2, "unenhanced_sommerfeld_coefficient_mJ_per_K2_per_mol_of_atoms": 2.83, "density_g_per_cm3": 8.12, "volume_Å3_per_atom": 21.12, "magnetic_order": "ferromagnetic", "kind_of_order_is_decided_in_this_method": true, "net_moment_μB_per_formula_unit": 2.01, "formation_energy_with_spin_orbit_eV_per_atom": -0.502, "band_gap_with_spin_orbit_eV": 0.0, "states_at_fermi_level_with_spin_orbit_per_eV_per_atom": 1.26, "dimensions_of_bonding": 3, "is_polar": false, "nearest_neighbours_Å": {"Ni–Ni": 2.45, "Ni–Sn": 2.72, "Ce–Ni": 3.02}, "neighbours": {"Ce": "6 Ni (4 at 3.02 and 2 at 3.03 Å), 4 Sn (2 at 3.33 and 2 at 3.34 Å) and 5 Ce (1 at 3.39 and 4 at 3.70 Å)", "Ni": "1 Ni at 2.45 Å, 2 Sn at 2.72 Å and 6 Ce (4 at 3.02 and 2 at 3.03 Å)", "Sn": "4 Ni at 2.72 Å and 8 Ce (4 at 3.33 and 4 at 3.34 Å) [distorted icosahedron]"}, "lowest_mixture_of_other_formulas": [{"formula": "CeNi3", "space_group": "P6_3/mmc", "share_of_atoms": 0.533, "formation_energy_eV_per_atom": -0.329, "structure_is_from": "the Materials Project"}, {"formula": "Ce4Sn3", "space_group": "I-43d", "share_of_atoms": 0.467, "formation_energy_eV_per_atom": -0.813, "structure_is_by_analogy": true}], "energy_above_that_mixture_meV_per_atom": 53}, "measured": ["The measured magnetic order of its Ce atoms is antiferromagnetic, by magnetisation and resistivity, at low temperature (Fourgeot et al., Journal of Alloys and Compounds, 1995).", "The measured Néel temperature of its Ce atoms is 4.7 K, by magnetisation and resistivity (Fourgeot et al., Journal of Alloys and Compounds, 1995).", "A real order can be non-collinear, or repeat over a longer distance than any of the few arrangements that are calculated."], "notes_on_the_results": {"notes": ["Another structure of this formula, one built by analogy with a form of Pu₂Ni₂Sn, in space group P4/mbm, lies 27 meV per atom below the crystal. That structure has a formation energy of −0.529 eV per atom and 20.2 Å³ per atom, and is listed with 10 atoms in its primitive cell. On its own mesh of k-points, that structure's gap is zero in r²SCAN.", "The relaxed crystal is itself among the listed phases, one from the Materials Project, and the Materials Project or the COD lists a sample in its space group."]}, "run_times": {"relaxation_and_ground_state": ["r²SCAN single point, 8 runs (5 atoms): from 20 s (96 k-points, spin-polarised) to 7.1 min (1,024 k-points, spin-polarised) on 4 vCPUs (AMD EPYC), summing to 28 min.", "r²SCAN single point, 16 runs (spin-polarised): from 41 s (10 atoms, 288 k-points, light settings) to 9.0 min (10 atoms, 512 k-points) on 16 vCPUs (AMD EPYC), summing to 29 min.", "r²SCAN relaxation, 6 runs (spin-polarised): from 2.1 min (5 atoms, 500 k-points, 9 steps) to 29 min (20 atoms, 90 k-points, 8 steps) on 16 vCPUs (AMD EPYC), summing to 70 min.", "r²SCAN relaxation, with its SCF unconverged, 2 runs (spin-polarised): 2.2 min (10 atoms, 200 k-points) and 2.8 min (20 atoms, 90 k-points) on 16 vCPUs (AMD EPYC).", "r²SCAN single point with band energies (5 atoms, 1,024 k-points, bands at 322 k-points, spin-polarised): 76 s on 16 vCPUs (AMD EPYC).", "r²SCAN single point with density of states (5 atoms, 256 k-points, 2,048-point k-mesh for the density of states, spin-polarised): 39 s on 16 vCPUs (AMD EPYC).", "r²SCAN+SOC single point with density of states (5 atoms, 256 k-points, 2,048-point k-mesh for the density of states): 2.3 min on 16 vCPUs (AMD EPYC).", "Together these used 31 vCPU-hours."]}}